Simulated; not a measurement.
{"formula": "KMgMnCl6", "space_group": "C2/c", "property": "lattice thermal conductivity", "of": {"temperature_K": 600}, "method": {"name": "the phonons' Boltzmann equation with three-phonon, four-phonon and isotope scattering but none by spins, and wave-like tunnelling between branches, on forces from r²SCAN+U+rVV10", "program": "The DFT code, phono3py 4.13 and FourPhonon 1.3, with our own scripts for the force constants", "known_error": "In our tests near 300 K, some in PBEsol, crystals that were too anharmonic for this method or had imaginary modes came out at 0.3 to 4 times the measured value."}, "notes": ["The crystal is taken as perfectly ordered, and any mixing of its elements on one kind of site, as in a solid solution, would usually lower the conductivity, and greatly if their masses differ widely.", "The forces are those of the ferromagnetic state that was calculated, at 0 K. Heat that the spins carry is left out, and so is their scattering of phonons. That scattering would lower the lattice's part, above all where the spins are disordered. In our test at 300 K, MnF₂, MnO and MnTe, and NiO and Fe₂O₃ with a U, came out at 0.7 to 1.4 times their measured conductivities, but Cr₂O₃ at 3.4 times.", "An element's sites are numbered in the order in which the structure lists them.", "Wavevectors q are in the reciprocal axes of the conventional cell. After ≡ comes the shortest equivalent one.", "The remaining notes are on the crystal's structure and ground state.", "In our tests on five chlorides and bromides, the gap in r²SCAN with a U was up to 1.5 eV too narrow.", "r²SCAN+U+rVV10 can choose the wrong magnetic order, or give one to a crystal that really has none."], "caution": "Some of these results are doubtful; see the notes after them.", "values": {"conductivity_W_per_m_K": null}, "structure": {"cell": {"a": 6.53, "b": 10.664, "c": 13.592, "beta": 92.51}, "sites": [["K", "4a", 0, 0, 0], ["Mg", "4e", 0, 0.3248, 0.25], ["Mn", "4e", 0, 0.6685, 0.25], ["Cl", "8f", 0.1278, 0.4905, 0.8516], ["Cl", "8f", 0.1758, 0.1829, 0.8471], ["Cl", "8f", 0.1889, 0.1852, 0.3596]], "relaxed_in": "r²SCAN+U+rVV10 (U = 1.7 eV on Mn)", "starting_structure": "a calculated one from the Alexandria database"}, "ground_state": {"method": "r²SCAN+U+rVV10", "program": "dft", "energy_above_hull_meV_per_atom": 35, "magnetic_order": "ferromagnetic", "kind_of_order_is_decided_in_this_method": false}, "notes_on_the_results": {"notes": ["The conductivity isn't settled, since in displacements as large as thermal motion's at 600 K the cubic forces are 31.9% of the harmonic ones, and we trust force constants of the lattice at rest only up to 30%. The fitted force constants give no imaginary phonon.", "Its phonons' widths are on average 15.7% of their frequencies, counting none as over 100%, where we trust this perturbation theory only up to 8%. The solution itself came to 0.60 W/(m K), as a mean over directions. That and the figures below may be far off, and count as no values. In our tests, crystals that were too anharmonic mostly came out at 0.4 to 0.9 times their measured conductivities, but CuI at 4 times. The force constants were fitted to the forces in 78 randomly displaced supercells, with Born charges found by perturbation theory with PBEsol+U, on the crystal as relaxed in that, with a U of 3.9 eV on Mn.", "By direction, the solution came to 0.72 W/(m K) along a, 0.67 along b and 0.39 along c.", "The heat capacity is 1.55 MJ/(m³ K). In displacements as large as classical thermal motion's, the cubic forces are 32% of the harmonic ones. The strongest bonds set that figure, which says little of a loosely held atom. Over all the modes, most of which carry little heat, the phonons' widths are on average 15.7% of their frequencies. Four-phonon collisions make 25% of the scattering of those that carry the heat.", "Half of the heat is carried by phonons below 37 cm⁻¹, and nine tenths below 133, in a spectrum that reaches 373. Half is carried by free paths of over 2.0 nm, in modes that hold 1.6% of the heat capacity. Half is carried by phonons that are faster than 1.9 km/s, and half by those that live longer than 1.0 ps. These medians follow whichever modes still carry the heat, so more scattering can raise them.", "By frequency, in steps of 20 cm⁻¹ from zero, the shares of the heat are 22, 33, 18, 9, 6, 2, 2, 2, 1 and 1%, with 4% above 200. By branch, counted from the lowest at each wavevector, the first 6 carry 13, 19, 20, 7, 7 and 9%, and the other 48 together 25%.", "These are the 8 modes with the largest shares of the heat on this mesh of 450 wavevectors, each with its number of equivalent wavevectors, its frequency, speed and lifetime, and their joint share: branch 3 at q = (1/9, 0, 0), ×2, 26 cm⁻¹, 4.5 km/s, 6.2 ps, 3.8%; branch 2 at q = (1/9, 0, 0), ×2, 13 cm⁻¹, 2.5 km/s, 14 ps, 2.7%; branch 2 at q = (0, 1/5, 1/5), ×4, 16 cm⁻¹, 2.6 km/s, 5.9 ps, 2.2%; branch 3 at q = (0, 1/5, 0), ×2, 28 cm⁻¹, 4.4 km/s, 3.2 ps, 2.2%; branch 2 at q = (1/9, 1/5, 0), ×4, 22 cm⁻¹, 2.8 km/s, 4.5 ps, 2.0%; branch 3 at q = (0, 0, 1/5), ×2, 14 cm⁻¹, 2.8 km/s, 9.3 ps, 1.8%; branch 2 at q = (1/9, 1/5, −1/5), ×4, 19 cm⁻¹, 2.5 km/s, 5.1 ps, 1.6%; branch 2 at q = (0, 0, 1/5), ×2, 11 cm⁻¹, 2.5 km/s, 9.3 ps, 1.5%. The modes nearest Γ also stand for the longer waves that the mesh misses, so their shares, and those of the lowest frequencies, depend on the mesh. The four-phonon rates are sampled at random, so the lifetime and share of a mode that is scattered mostly that way can be far off.", "It would be 15% higher without four-phonon scattering, the same with one isotope of each element, and the same by relaxation times, which treat every collision as resisting the flow. Tunnelling between modes gives 60% of it, or 0.36 W/(m K), which is left out of the shares of the heat above. Our own correction for the longest sound waves, which phono3py's mesh samples poorly, gives 5% of the conductivity. In grains of 100 nm, whose walls scatter every phonon, it is 0.58 W/(m K), or 97% as much. That includes 0.36 W/(m K) of tunnelling, which was calculated again with the walls' scattering added to the modes' widths. Of the heat in those grains, tunnelling aside, half is carried below 38 cm⁻¹ and nine tenths below 139, and the lowest three branches carry 50%. With tunnelling, the conductivity within such a grain is 0.69 W/(m K) along a, 0.66 along b and 0.38 along c. Tunnelling isn't calculated again for the mean values without four-phonon scattering and with one isotope of each element, but is held at 0.36 W/(m K).", "By the fitted force constants, the lowest optical mode at Γ is 35 cm⁻¹, moving the atoms mostly along b, with 74% of its kinetic energy on Cl (26% on Cl1 and 25% on Cl2) and 19% on Mn; and the lowest mode of the waves that double the cell, at the zone-boundary point q = (1, 0, 0) ≡ (0, 1, 0), is 13 cm⁻¹, with 65% of its kinetic energy on Cl (31% on Cl3 and 30% on Cl2), 18% on K and 11% on Mn. Under 40 cm⁻¹ the fit can be off by tens of cm⁻¹, and can hide a weak instability. A mode can be low because its atoms are heavy, so these shares needn't show which atom is held most loosely.", "At 600 K its phonons are strongly damped. Heat then also shifts their frequencies, which is left out, and can change the value by a third or more.", "In its harmonic spectrum, by frozen waves, a mode at Γ or on the zone's boundary is too soft, beside the calculation's noise, to be sure of its frequency or that it's real.", "The remaining notes are on the crystal's structure and ground state.", "The crystal's relaxation began in space group P-31c with 18 atoms in the primitive cell, and didn't keep that symmetry.", "The magnetic order is undecided, since the lowest states are too close to rank with confidence.", "The gap depends on the order: in r²SCAN+U+rVV10 and on the same k-points, another state, with opposed spins and no net moment, has a gap that is 0.05 eV wider."]}, "run_times": {"this_property": ["Drawing of randomly displaced supercells: 1 s on 4 vCPUs (AMD EPYC).", "r²SCAN+U+rVV10 single point, 82 runs (spin-polarised): from 14 s (54 atoms, 6 k-points) to 3.9 min (90 atoms, 6 k-points) on 16 vCPUs, summing to 71 min.", "PBEsol+U single point, 4 runs (18 atoms, spin-polarised): from 7 s (12 k-points, light settings) to 35 s (24 k-points) on 4 vCPUs, summing to 68 s.", "PBEsol+U single point, 2 runs (18 atoms, 96 k-points, spin-polarised): 9 to 16 s each on 16 vCPUs.", "PBEsol+U search for the lowest filling of the orbitals, 2 runs (18 atoms, 9 k-points, spin-polarised, light settings): 9 to 15 s each on 4 vCPUs (AMD EPYC).", "PBEsol+U relaxation (18 atoms, 48 k-points, spin-polarised, 8 steps): 29 s on 16 vCPUs (AMD EPYC).", "PBEsol+U single point with band energies, 3 runs (18 atoms, 96 k-points, spin-polarised): from 23 s (bands at 97 k-points) to 44 s (bands at 9 k-points) on 16 vCPUs, summing to 97 s.", "PBEsol+U DFPT permittivity and Born charges with their ground state (18 atoms, 96 k-points, further k-points of its own for the field's response, spin-polarised): 1.7 min on 16 vCPUs (AMD EPYC).", "phono3py and FourPhonon, phonon Boltzmann transport with three-phonon scattering and randomly sampled four-phonon processes, after a fit of force constants to given forces (18 atoms, 450 three-phonon q-points): 5.9 min on 16 vCPUs (AMD EPYC).", "Together these used 22 vCPU-hours."]}}